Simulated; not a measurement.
{"formula": "Ti2CuH2", "space_group": "I4/mmm", "property": "optical response and colour of a metal", "method": {"name": "r²SCAN", "program": "dft", "known_error": "In our tests on 21 metals, its reflectance near 633 nm missed the measured one by 4 percentage points in the median, but by 19 to 28 in copper, TiN and AuAl₂, and in an earlier test by 38 in VN."}, "notes": ["The spectrum is that of independent particles, without local fields or spin–orbit coupling. The free electrons' damping isn't calculated, but taken as 0.1 eV. The transitions between bands are smeared by 0.1 eV, and their lifetimes, which would smooth peaks and dips, are left out.", "A reflectance is a flat surface's at normal incidence, and the colour is that of its mirror reflection in daylight. They and ε are means over polarisations. The film is free-standing and has that mean ε, and the sunlight is AM1.5G. The sphere is far smaller than the wavelength, and a value for a range is a mean over photon energy. The dip is the lowest clear local minimum from 390 to 750 nm, and its place is only rough.", "r²SCAN puts the filled d bands of Cu too high, so any transitions from them begin too low, in a true metal by some tenths of an eV. These are the figures of the magnetic order that is given, and can change much with that order. The plasma energy and colour can be far off if the moments are false.", "The lowest plasmon is taken as the first energy at which ε₁ rises through zero with an ε₂ under 2, or under 5 if that zero is sharp. The strongest peak of energy loss can lie far higher. Over 8 eV ε₁ often grazes zero, so the plasmon can be many eV wide, and another zero could have counted. Its energy hasn't been tested against measurement."], "caution": "The crystal's structure or ground state is in some doubt; see the notes after the results.", "structure": {"cell": {"a": 3.115, "c": 10.305}, "sites": [["Ti", "4e", 0, 0, 0.3556], ["Cu", "2a", 0, 0, 0], ["H", "4d", 0, 0.5, 0.25]], "relaxed_in": "r²SCAN", "starting_structure": "a calculated one from the Open Quantum Materials Database"}, "values": {"unscreened_plasma_energy_of_free_electrons_eV": 3.04, "least_unscreened_plasma_energy_over_polarisations_eV": 2.17, "polarisation_of_plasmon_and_onset": "across c", "lowest_plasmon_eV": 13.18, "interband_onset_eV": null, "reflectance_percent": {"450 nm": 41, "550 nm": 46, "633 nm": 51, "650 nm": 52}, "permittivity_at_633_nm": {"ε1": -1.0, "ε2": 16}, "dip_in_reflectance": {"wavelength_nm": 400, "reflectance_percent": 37}, "interband_ε2": {"0.5 eV": 50, "0.75 eV": 38, "1 eV": 31, "1.25 eV": 28, "1.5 eV": 23, "2 eV": 15, "3 eV": 9.4, "5 eV": 5.5}, "plasmonic_quality_−ε1/ε2_at_633_nm": 0.06, "colour_CIELAB": {"L*": 74, "a*": 0, "b*": 6, "C*": 6}, "sunlight_absorbed_by_an_opaque_piece_percent": 47, "daylight_through_a_10_nm_film_percent": 32, "width_of_hyperbolic_range_eV": 0.0, "absorption_of_a_small_sphere_in_water_um2_per_um3": {"400 to 700 nm": 18, "700 to 1350 nm": 5.7}, "mean_interband_ε2_from_800_to_2500_nm": 33}, "ground_state": {"method": "r²SCAN", "program": "dft", "energy_above_hull_meV_per_atom": 53, "magnetic_order": "antiferromagnetic"}, "notes_on_the_results": {"notes": ["The free electrons' plasma energy is 3.04 eV (3.4 across c and 2.2 along c). The plasmon is given for light polarised across c, where the crystal conducts best. That polarisation's ε₁ first rises through zero at 1.06 eV, but with an ε₂ of 23 that is too damped to count as a plasmon. The lowest zero that is sharp, or has little loss, is the plasmon at 13.18 eV.", "Up to 8 eV, the mean ε₂ of the transitions between bands has local peaks of 49 at 0.5 eV, 13 at 3.6 eV, 7.8 at 5.8 eV and 8.1 at 7.0 eV. For light polarised across c, the ε₂ of the transitions between bands is already over 1 at 0.3 eV, the lowest energy that is looked at, so no onset is given. A clear window, in which it stays under 1 just above the plasmon, is looked for only where the plasmon lies under 5 eV.", "At 633 nm, depending on the polarisation, it reflects 49% across c and 55% along c, a contrast of 5 points by the unrounded values.", "Between 0.5 and 5 eV, a small sphere of it in water absorbs with its most prominent peak at 4.60 eV, where its cross-section for each volume is 72 μm² per μm³ and ε is −1.5 + 6.0i for the polarisation that absorbs most. The sphere's plasmon needs ε₁ near −3.5 and a small ε₂.", "From 1.94 eV to 2.74 eV, ε₁ is negative for one polarisation and positive for another, and that is the widest of several such stretches. But to count as hyperbolic it has to be larger in size than ε₂ in both, and no such range is 0.05 eV wide. Within that stretch it comes nearest at 2.13 eV, where ε is 1.5 + 14i across c and −1.7 + 14i along c.", "The remaining notes are on the crystal's structure and ground state.", "Only some starts reach its moments, and DFT often gives such a metal moments that the real one lacks, so this one's may not be real."]}, "run_times": {"this_property": ["r²SCAN single point with independent-particle optics (10 atoms, 864 k-points, 55 empty bands, spin-polarised): 17 min on 4 vCPUs (AMD EPYC)."]}}